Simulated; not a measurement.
{"material": "amorphous SiO₂/largely crystalline HfO₂ with an oxide layer of 50% Li and 50% U", "family": "dipole layers between amorphous silica and largely crystalline hafnia", "design": {"dopant": "Li", "codopant": "U", "share": 50}, "added_cations_1e14_per_cm2": {"Li": 3.63, "U": 3.63}, "method": "Learned potentials made this structure. NEP89 quenched the two films, and PET-MAD relaxed them, and then, with every mass set to 25 u, melted the middle of the stack at 5000 K, held it at 3200 K for 4.5 ps, cooled it to 1400 K in 9 ps and then to 100 K, and relaxed it. r²SCAN at 500 eV (PAW, Γ point, dipole correction) then relaxed it for up to 12 steps, towards 0.12 eV/Å. Atoms tagged 0 stayed where the potentials put them, and those tagged 2 moved as one body. The undoped stacks' and crystalline oxides' values were calculated beforehand in the DFT code, with the same PAW files. A threshold shift is the vacuum step of a blank, which is the same stack with a layer of HfO₂, less this stack's.", "check_against_measurements": "This method missed its check: for six elements, differences between mean shifts were 0.32 V off, where 0.25 was allowed and predicting no change gives 0.44. That supports a large change's direction, and not its size. The other quantities are unchecked. No measured shift was compared for Li. No measured shift was compared for U.", "limits": "There is no silicon channel, gate metal or fixed charge, and the layer was put at the interface by hand. The potentials have no explicit long-range electrostatics. PET-MAD's energies favour large dipoles more than r²SCAN's do, so it probably exaggerates differences between layers. The slab's free faces can set its gap. The melt's height is fixed by an assumed volume for each oxide, which the added thickness mostly repeats.", "note": "This is one small glass. Its step scatters from glass to glass by 0.6 to 1.2 V, depending on the layer, so only the mean of many is a prediction. A state's shares are as the DFT code divides it among the atoms, and another division would give other shares.", "zero_of_the_shifts": "The blank only adds HfO₂ to HfO₂, which should shift nothing, yet its vacuum step lies 0.26 ± 0.05 V from that of the stack with no layer, for an unknown cause. So the zero of these shifts is unsure by about that much, and those from the blank were mostly more negative than the measured ones.", "threshold_shift_of_all_cells_V": {"mean": -0.603, "standard_error": 0.077, "cells": 122, "mean_from_the_stack_with_no_layer": -0.338}, "r2SCAN": {"vacuum_step_hafnia_less_silica_eV": -0.918, "slab_gap_eV": 1.814, "highest_filled_state_shares": {"O": 0.93, "Si": 0.0, "Hf": 0.05, "U": 0.01, "Li": 0.01}, "lowest_empty_state_shares": {"O": 0.08, "Si": 0.0, "Hf": 0.0, "U": 0.91, "Li": 0.0}, "threshold_shift_V": -0.939, "largest_force_left_eV_per_angstrom": 0.098, "dopants": {"Li": {"effective_coordination_number": 3.5, "oxygen_bond_angstrom": 2.05, "share_of_its_oxygens_on_Si": 0.43, "share_of_its_oxygens_on_Hf": 0.43}, "U": {"effective_coordination_number": 4.13, "oxygen_bond_angstrom": 1.983, "share_of_its_oxygens_on_Si": 0.39, "share_of_its_oxygens_on_Hf": 0.22}}, "Si_O_Si_bridges": 43, "oxygens_on_one_Si": 10, "O_O_bonds": 0}, "structure_from_the_learned_potentials": {"cell_angstrom": [10.5, 10.5, 29.0], "elements": "O O Si O Si O O O O O Si Si O O O O O O O Si O O Si O O O O O Si O O O O Si O Si O Si O O Si O O O Si O O O Si O Si Si Si Si Si O O O O O O O O O Si Si Si Si O Si O Si Hf O O O Hf Hf O O O O O O Hf Hf O O O O O O O O O O O O O O O Hf Hf O O Hf Hf O O Hf Hf O O O Hf O O Hf Hf Hf O Hf O O O O O Hf O O Hf Hf O Hf O O O O Hf Hf O O Hf Hf O O U O O Li O O Li U O O Li O O O Li O U U O O", "tags": "0001001101111000001110110011010100000101011001001011111111001111100000001122122121212221211112212222221121111222212211221121211222112111121211121111111111111111111111", "positions_angstrom": [[3.497, 2.172, 6.366], [4.709, 10.22, 8.693], [0.591, 2.062, 8.728], [7.47, 2.606, 9.281], [2.102, 1.363, 6.376], [1.678, 7.81, 5.268], [0.896, 1.966, 10.285], [2.925, 3.732, 10.901], [9.574, 1.588, 8.384], [8.55, 0.666, 10.719], [6.983, 4.024, 9.836], [9.627, 5.09, 11.451], [5.665, 3.921, 10.806], [1.025, 2.388, 5.711], [9.637, 4.157, 6.459], [4.038, 8.484, 5.92], [7.383, 0.137, 8.335], [5.687, 0.768, 6.526], [5.284, 8.235, 10.53], [4.245, 4.606, 11.321], [10.109, 6.236, 10.431], [10.448, 8.305, 9.001], [4.738, 0.989, 9.733], [8.212, 4.54, 10.806], [1.365, 6.654, 7.649], [8.922, 6.267, 8.08], [7.938, 7.729, 10.159], [2.448, 7.963, 9.899], [2.509, 8.99, 6.026], [5.997, 0.944, 10.749], [2.26, 10.498, 5.501], [4.034, 6.006, 10.593], [4.19, 7.248, 8.297], [8.236, 1.189, 9.203], [9.948, 6.637, 5.733], [6.011, 10.142, 7.667], [7.526, 5.428, 6.039], [4.008, 7.435, 9.883], [5.747, 3.474, 6.441], [9.673, 0.242, 18.003], [4.978, 2.168, 6.981], [9.503, 5.704, 12.936], [0.325, 4.002, 11.632], [4.911, 2.234, 8.624], [9.001, 5.64, 6.588], [6.587, 6.92, 12.464], [5.216, 6.1, 6.401], [1.629, 1.094, 7.925], [1.558, 3.013, 11.36], [0.963, 3.523, 8.088], [9.827, 5.1, 14.429], [9.29, 7.174, 9.394], [2.978, 0.69, 12.313], [3.665, 1.066, 15.023], [6.738, 8.025, 11.301], [4.428, 4.719, 12.901], [10.297, 8.857, 14.674], [1.928, 1.951, 12.518], [6.573, 4.87, 8.494], [2.074, 9.091, 7.579], [3.496, 0.864, 10.763], [9.13, 6.224, 15.374], [10.03, 0.961, 13.499], [2.612, 10.247, 15.255], [7.226, 0.537, 11.743], [6.244, 4.941, 6.887], [4.938, 7.596, 6.929], [1.471, 7.997, 8.574], [6.199, 8.6, 7.201], [1.042, 6.544, 6.05], [1.518, 5.007, 5.766], [0.704, 3.779, 6.486], [7.899, 6.516, 18.493], [4.148, 0.827, 13.448], [6.206, 6.599, 21.916], [9.706, 4.076, 21.727], [7.744, 1.315, 18.2], [7.956, 5.484, 22.209], [7.952, 9.363, 23.662], [9.841, 5.595, 18.1], [6.206, 4.075, 21.725], [7.931, 0.095, 20.015], [2.706, 6.598, 21.918], [8.935, 8.132, 17.599], [4.455, 5.485, 22.208], [0.954, 0.236, 22.194], [7.959, 6.924, 23.729], [2.429, 4.964, 17.718], [9.705, 1.356, 21.908], [0.727, 8.06, 19.336], [0.812, 4.804, 14.991], [6.088, 2.464, 18.281], [8.126, 5.323, 20.095], [4.453, 9.364, 23.666], [4.456, 6.923, 23.732], [4.335, 5.118, 19.808], [6.203, 9.327, 21.713], [4.454, 4.11, 23.678], [9.706, 6.601, 21.907], [4.454, 1.668, 23.723], [9.706, 9.33, 21.711], [6.206, 8.073, 23.299], [4.642, 6.11, 18.047], [5.914, 7.558, 18.612], [2.706, 9.325, 21.712], [9.824, 4.221, 19.647], [9.589, 9.258, 19.445], [2.579, 10.474, 18.12], [1.537, 7.576, 16.317], [0.954, 5.484, 22.207], [9.706, 8.072, 23.294], [0.956, 4.11, 23.679], [0.955, 1.668, 23.725], [0.39, 2.238, 16.494], [2.706, 8.073, 23.3], [2.705, 1.351, 21.907], [8.035, 8.021, 19.942], [1.849, 3.554, 16.165], [9.706, 2.817, 23.307], [6.205, 2.817, 23.305], [7.829, 2.198, 16.273], [0.969, 1.26, 18.257], [7.954, 4.11, 23.681], [8.768, 2.733, 19.008], [2.704, 4.074, 21.724], [4.429, 10.101, 19.968], [6.511, 5.308, 17.712], [4.454, 0.235, 22.193], [0.951, 6.923, 23.729], [6.205, 1.351, 21.911], [1.195, 6.593, 18.022], [4.479, 1.187, 18.273], [7.955, 1.668, 23.727], [2.536, 9.152, 19.596], [0.873, 10.484, 20.045], [9.107, 3.636, 14.386], [2.744, 2.479, 17.766], [0.954, 9.363, 23.665], [2.736, 3.78, 19.567], [7.955, 0.238, 22.194], [0.894, 2.763, 19.562], [1.122, 5.304, 20.056], [6.322, 9.191, 19.644], [2.705, 2.817, 23.303], [6.827, 7.659, 15.542], [2.099, 9.86, 12.559], [8.616, 8.249, 15.361], [7.318, 1.517, 13.011], [4.702, 1.057, 16.209], [6.185, 3.318, 13.124], [7.125, 9.439, 12.057], [2.944, 2.514, 14.976], [0.357, 0.301, 11.933], [2.046, 8.494, 14.455], [1.618, 7.093, 13.438], [6.206, 10.399, 18.089], [5.755, 3.514, 19.912], [3.118, 7.466, 18.656], [6.469, 4.744, 14.57], [4.076, 2.356, 19.9], [6.587, 3.703, 16.785], [4.365, 5.913, 16.044], [5.393, 6.236, 14.271], [8.913, 1.626, 14.788], [8.149, 10.239, 15.368], [4.236, 7.75, 14.031]]}, "structure_after_r2SCAN": {"cell_angstrom": [10.5, 10.5, 29.0], "elements": "O O Si O Si O O O O O Si Si O O O O O O O Si O O Si O O O O O Si O O O O Si O Si O Si O O Si O O O Si O O O Si O Si Si Si Si Si O O O O O O O O O Si Si Si Si O Si O Si Hf O O O Hf Hf O O O O O O Hf Hf O O O O O O O O O O O O O O O Hf Hf O O Hf Hf O O Hf Hf O O O Hf O O Hf Hf Hf O Hf O O O O O Hf O O Hf Hf O Hf O O O O Hf Hf O O Hf Hf O O U O O Li O O Li U O O Li O O O Li O U U O O", "tags": "0001001101111000001110110011010100000101011001001011111111001111100000001122122121212221211112212222221121111222212211221121211222112111121211121111111111111111111111", "positions_angstrom": [[3.497, 2.172, 6.366], [4.709, 10.22, 8.693], [0.591, 2.062, 8.728], [7.456, 2.59, 9.305], [2.102, 1.363, 6.376], [1.678, 7.81, 5.268], [0.805, 1.968, 10.29], [2.831, 3.743, 10.746], [9.574, 1.588, 8.384], [8.521, 0.642, 10.718], [6.946, 4.011, 9.829], [9.575, 5.11, 11.409], [5.606, 3.889, 10.763], [1.025, 2.388, 5.711], [9.637, 4.157, 6.459], [4.038, 8.484, 5.92], [7.383, 0.137, 8.335], [5.687, 0.768, 6.526], [5.274, 8.24, 10.517], [4.163, 4.562, 11.228], [10.105, 6.226, 10.389], [10.448, 8.305, 9.001], [4.702, 0.991, 9.709], [8.162, 4.562, 10.777], [1.365, 6.654, 7.649], [8.922, 6.267, 8.08], [7.933, 7.74, 10.144], [2.446, 7.961, 9.896], [2.509, 8.99, 6.026], [5.932, 0.911, 10.75], [2.26, 10.498, 5.501], [4.04, 6.003, 10.569], [4.19, 7.248, 8.297], [8.236, 1.189, 9.203], [9.948, 6.637, 5.733], [6.011, 10.142, 7.667], [7.526, 5.428, 6.039], [4.0, 7.436, 9.876], [5.747, 3.474, 6.441], [9.404, 0.278, 17.67], [4.978, 2.168, 6.981], [9.394, 5.784, 12.854], [0.264, 4.025, 11.629], [4.911, 2.234, 8.624], [9.001, 5.64, 6.588], [6.578, 6.916, 12.438], [5.216, 6.1, 6.401], [1.629, 1.094, 7.925], [1.492, 3.046, 11.319], [0.963, 3.523, 8.088], [9.59, 5.111, 14.332], [9.285, 7.184, 9.379], [2.812, 0.664, 12.15], [3.442, 1.009, 14.816], [6.725, 8.02, 11.273], [4.269, 4.624, 12.814], [10.046, 8.758, 14.296], [1.885, 1.988, 12.454], [6.573, 4.87, 8.494], [2.074, 9.091, 7.579], [3.397, 0.891, 10.642], [8.777, 6.179, 15.251], [9.957, 0.995, 13.364], [2.299, 10.268, 15.008], [7.173, 0.516, 11.717], [6.244, 4.941, 6.887], [4.938, 7.596, 6.929], [1.471, 7.997, 8.574], [6.199, 8.6, 7.201], [1.042, 6.544, 6.05], [1.518, 5.007, 5.766], [0.704, 3.779, 6.486], [7.612, 6.514, 18.148], [3.986, 0.696, 13.284], [5.915, 6.613, 21.602], [9.415, 4.09, 21.413], [7.464, 1.325, 17.935], [7.665, 5.497, 21.895], [7.66, 9.376, 23.348], [9.571, 5.612, 17.801], [5.915, 4.088, 21.411], [7.665, 0.106, 19.708], [2.414, 6.612, 21.604], [8.671, 8.168, 17.208], [4.164, 5.498, 21.894], [0.663, 0.25, 21.88], [7.668, 6.938, 23.415], [2.213, 4.972, 17.464], [9.414, 1.369, 21.594], [0.442, 8.089, 18.978], [0.574, 4.876, 14.915], [5.818, 2.466, 17.978], [7.836, 5.348, 19.763], [4.162, 9.377, 23.352], [4.164, 6.937, 23.418], [4.058, 5.138, 19.547], [5.912, 9.341, 21.399], [4.163, 4.124, 23.364], [9.415, 6.615, 21.593], [4.162, 1.682, 23.409], [9.415, 9.344, 21.397], [5.915, 8.087, 22.985], [4.351, 6.105, 17.791], [5.626, 7.551, 18.318], [2.414, 9.338, 21.398], [9.539, 4.246, 19.347], [9.317, 9.292, 19.12], [2.293, 10.481, 17.829], [1.297, 7.576, 15.999], [0.663, 5.498, 21.893], [9.415, 8.085, 22.98], [0.665, 4.124, 23.365], [0.664, 1.681, 23.411], [0.192, 2.256, 16.182], [2.414, 8.087, 22.985], [2.413, 1.364, 21.593], [7.783, 8.034, 19.572], [1.702, 3.557, 15.92], [9.414, 2.831, 22.992], [5.914, 2.83, 22.991], [7.633, 2.208, 16.013], [0.698, 1.276, 17.985], [7.663, 4.123, 23.367], [8.511, 2.748, 18.707], [2.412, 4.088, 21.409], [4.144, 10.1, 19.654], [6.205, 5.292, 17.439], [4.162, 0.248, 21.879], [0.659, 6.936, 23.415], [5.914, 1.365, 21.596], [0.924, 6.576, 17.738], [4.22, 1.164, 18.038], [7.664, 1.682, 23.413], [2.252, 9.156, 19.292], [0.582, 10.5, 19.732], [8.92, 3.639, 14.167], [2.487, 2.475, 17.516], [0.663, 9.376, 23.351], [2.471, 3.78, 19.304], [7.664, 0.251, 21.879], [0.621, 2.793, 19.269], [0.844, 5.342, 19.732], [6.05, 9.174, 19.346], [2.414, 2.83, 22.989], [6.534, 7.681, 15.362], [1.853, 9.875, 12.298], [8.345, 8.228, 15.056], [7.243, 1.529, 12.956], [4.465, 0.949, 15.999], [6.057, 3.292, 13.097], [7.109, 9.423, 12.056], [2.823, 2.508, 14.768], [0.091, 0.332, 11.689], [1.804, 8.49, 14.182], [1.428, 7.089, 13.151], [5.955, 10.392, 17.818], [5.483, 3.545, 19.602], [2.833, 7.474, 18.36], [6.258, 4.742, 14.486], [3.83, 2.371, 19.636], [6.328, 3.716, 16.469], [4.064, 5.856, 15.783], [5.185, 6.225, 14.108], [8.836, 1.619, 14.659], [7.973, 10.205, 15.137], [4.004, 7.701, 13.778]]}, "run_times": ["melt and quench of 2 cells with the learned potential PET-MAD, 64 runs (166 atoms): 2,204 to 5,526 s each on 4 vCPUs (AMD EPYC, Intel Xeon).", "r²SCAN relaxation, 127 runs (166 atoms): 460 to 5,782 s each on 16 vCPUs (AMD EPYC, Intel Xeon).", "HSE06 single point, 4 runs (166 atoms): 668 to 1,312 s each on 16 vCPUs (AMD EPYC, Intel Xeon)."]}